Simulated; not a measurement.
{"formula": "FeIr", "space_group": "I4_1/amd", "property": "orbital make-up of the electronic states", "method": {"name": "r²SCAN, with Löwdin's projections of the states", "program": "our DFT code", "known_error": "In our tests on 61 crystals, our DFT code and VASP agreed within 0.05 eV on a centre and 1 point on a share nine times in ten, but another choice of orbitals often changes a share by 10 to 60% of itself, and typically moves a centre by 0.1 eV, or by 0.3 for an early metal's d and 0.7 for a metal's p."}, "notes": ["Our DFT code projects the states on free atoms' orbitals, made orthogonal by Löwdin's method, and our own script averages over energy, so counts and shares are approximate.", "A shell's centre is the mean energy of the middle 80% of its filled states, over all its element's atoms, and its marks are the means around their 10% and 90% points. Its count includes its share of the bonds, so a formally empty shell has one too.", "Energies are from the Fermi level, and states are counted down to −12 eV. A shell may have gaps between its marks, so its centre is a mean and needn't be a level. Weight in a distant band can pull a mark far out, and the centre too.", "Densities of states are of both spins, and are converged to about 5%, except beside narrow peaks and in dips. Those at the Fermi level are averaged over about 0.1 eV, so beside a steep edge they take in its tail.", "The rest of the states lies in shells that aren't named, such as most elements' outer s, or in no orbital, as between the atoms. Most metals' empty p shells aren't projected on, so their neighbours' counts and shares take in part of that weight.", "These states are calculated without spin–orbit coupling, which would split Ir 5d.", "The remaining notes are on the crystal's structure and ground state.", "r²SCAN puts the magnetic metals Cr, Fe and Co too low in energy beside many of their compounds, so one that has been made can seem unstable, most of all where that element is among its competing phases.", "r²SCAN can give a metal moments that are too large, or that the real one lacks, and can choose the wrong order."], "caution": "The crystal's structure or ground state is in some doubt; see the notes after the results.", "values": {"filled_shells": {"Fe 3d": {"electrons_per_atom": 6.6, "centre_eV": -3.36, "lower_mark_eV": -5.7, "upper_mark_eV": -0.9}, "Ir 5d": {"electrons_per_atom": 8.0, "centre_eV": -3.56, "lower_mark_eV": -6.0, "upper_mark_eV": -0.9}}, "states_at_the_fermi_level_per_eV_per_atom": 0.69, "mean_states_per_eV_per_atom_in_ranges_from_the_fermi_level": {"−1.5 to 0 eV": 1.03, "−0.3 to 0 eV": 0.68, "0 to 0.3 eV": 0.66, "0 to 1.5 eV": 1.04}, "shares_at_the_fermi_level_percent": {"Fe 3d": 45, "Ir 5d": 43, "the rest": 12}, "states_at_the_fermi_level_per_eV_per_atom_of_its_element": {"Fe 3d": 0.62, "Ir 5d": 0.58}}, "structure": {"origin_choice": 2, "cell": {"a": 3.683, "c": 7.801}, "sites": [["Fe", "4a", 0, 0.75, 0.125], ["Ir", "4b", 0, 0.25, 0.375]], "relaxed_in": "r²SCAN", "starting_structure": "a calculated one from the Alexandria database"}, "ground_state": {"method": "r²SCAN", "program": "our DFT code", "energy_above_hull_meV_per_atom": 104, "magnetic_order": "antiferromagnetic"}, "notes_on_the_results": {"notes": ["Within 1.5 eV of the Fermi level the density of states, per eV and atom and averaged over about 0.1 eV, is highest (1.91) at the upper end of that range. Within 1.5 eV of the Fermi level it is lowest (0.65) at +0.25 eV.", "The remaining notes are on the crystal's structure and ground state.", "The crystal lies 104 meV per atom above another structure of this formula, one built by analogy with a form of FeRh, in space group Pm-3m.", "In its magnetic order, a distortion strains the crystal by up to 1.1% and shifts atoms by up to 0.02 Å, which is averaged out in the structure that is given."]}, "run_times": {"this_property": ["Our DFT code, r²SCAN single point with density of states (8 atoms, 11×11×11 k-mesh, 20×20×20 k-mesh for the density of states, spin-polarised): 3.4 min on 16 vCPUs (Intel Xeon)."]}}